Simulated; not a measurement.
{"formula": "Bi6FeTi4O18", "space_group": "Fmm2", "property": "relaxed structure and formation energy", "method": {"name": "r²SCAN+U (U = 2.5 eV on Fe and 1.4 eV on Ti)", "program": "dft", "known_error": "On oxides and halides with a U in our tests, it missed measured formation enthalpies by 0.03 eV per atom and volumes by 1% on average. Its competing phases and elements may have used any of our builds. Put on one zero, their energies agreed within 0.13 meV per atom in nine of ten, but about one magnetic run in fifty ended in another state."}, "notes": ["The values with spin–orbit coupling rest on a further run, with no atom moved and the spins started along c. All the others leave it out. In our tests on four compounds of Pb, formation energies lay 0.12 eV per atom below measured enthalpies on average without the coupling, and 0.03 below with it.", "The hull is built from a list of measured and predicted phases of these elements, in the same method. Most of those were relaxed by a learned potential and then loosely by DFT, which in a few left the potential's cell as it was.", "The energies of the metals with a U, and of O₂, F₂ and Cl₂, each have a shift that is fitted to measured formation enthalpies.", "A label such as Bi1 counts that element's sites, in the structure's order.", "The formation energy is relative to rhombohedral Bi, Fe's fitted energy, Ti's fitted energy and O₂'s fitted energy.", "Its gap is called direct or indirect in the zone of the magnetic cell, which is twice as large as the crystal's primitive cell and folds its bands.", "Its band edges weren't searched for again with spin–orbit coupling, so its gap with that may be too wide. Its two gaps alone don't show whether spin–orbit coupling has inverted the bands.", "In our tests on oxides, the gap in r²SCAN with a U missed measured ones by 0.5 eV on average, and was about as often too wide as too narrow.", "With spin–orbit coupling a gap in r²SCAN+U is usually too narrow, unless the bands are inverted, so it needn't be nearer the real one than the gap without.", "r²SCAN+U can choose the wrong magnetic order, or give one to a crystal that really has none."], "caution": "Some of these results are doubtful; see the notes after them.", "structure": {"cell": {"a": 5.592, "b": 48.199, "c": 5.743}, "sites": [["Bi", "8c", 0, 0.0374, 0], ["Bi", "8c", 0, 0.1266, 0.0113], ["Bi", "8c", 0, 0.2244, 0.9596], ["Fe", "4a", 0, 0, 0.5762], ["Ti", "8c", 0, 0.083, 0.5701], ["Ti", "8c", 0, 0.1665, 0.5723], ["O", "8b", 0.25, 0.25, 0.2745], ["O", "8c", 0, 0.0433, 0.6343], ["O", "8c", 0, 0.1223, 0.6348], ["O", "8c", 0, 0.203, 0.6042], ["O", "8d", 0.2185, 0, 0.8826], ["O", "16e", 0.2412, 0.0827, 0.876], ["O", "16e", 0.242, 0.1597, 0.8646]], "relaxed_in": "r²SCAN+U (U = 2.5 eV on Fe and 1.4 eV on Ti)", "before_relaxation": {"source": "a calculated one from the Materials Project", "space_group": "Fmm2", "cell": {"a": 5.611, "b": 48.599, "c": 5.828}, "sites": [["Bi", "8c", 0, 0.0376, 0], ["Bi", "8c", 0, 0.1261, 0.0148], ["Bi", "8c", 0, 0.2243, 0.9819], ["Fe", "4a", 0, 0, 0.5825], ["Ti", "8c", 0, 0.0825, 0.5693], ["Ti", "8c", 0, 0.1661, 0.5796], ["O", "8b", 0.25, 0.25, 0.2908], ["O", "8c", 0, 0.0434, 0.6342], ["O", "8c", 0, 0.1217, 0.6389], ["O", "8c", 0, 0.2025, 0.6225], ["O", "8d", 0.2213, 0, 0.8743], ["O", "16e", 0.2421, 0.0821, 0.8769], ["O", "16e", 0.2436, 0.1595, 0.8727]]}}, "values": {"formation_energy_eV_per_atom": -2.164, "energy_above_hull_meV_per_atom": 49, "band_gap_eV": 0.81, "gap_is_direct": false, "least_direct_gap_eV": 0.87, "density_g_per_cm3": 7.68, "volume_Å3_per_atom": 13.34, "magnetic_order": "antiferromagnetic", "kind_of_order_is_decided_in_this_method": true, "net_moment_μB_per_formula_unit": 0.0, "formation_energy_with_spin_orbit_eV_per_atom": -2.071, "band_gap_with_spin_orbit_eV": 0.52, "dimensions_of_bonding": 3, "is_polar": true, "nearest_neighbours_Å": {"Ti–O": 1.77, "Fe–O": 1.93, "Bi–O": 2.12}, "neighbours": {"Bi1": "7 O (3 at 2.12 to 2.28 and 4 at 2.66 to 2.91 Å) [2 more O at 3.25 Å]", "Bi2": "9 O (3 at 2.17 to 2.26 and 6 at 2.63 to 2.96 Å) [2 more O at 3.31 Å]", "Bi3": "5 O (2 at 2.15, 1 at 2.29 and 2 at 2.60 Å) [2 more O at 3.09 Å]", "Fe": "6 O (2 at 1.93, 2 at 2.11 and 2 at 2.14 Å) [FeO₆ octahedron, uneven bonds, angles 70 to 110°]", "Ti1": "6 O (4 at 1.83 to 1.95 and 2 at 2.21 Å) [TiO₆ octahedron, uneven bonds, angles 75 to 105°]", "Ti2": "6 O (3 at 1.77 to 1.90 and 3 at 2.16 to 2.18 Å) [TiO₆ octahedron, uneven bonds, angles 74 to 104°]", "O1": "4 Bi (2 at 2.15 and 2 at 2.60 Å, the nearest two 121° apart)", "O2": "1 Ti at 1.95 Å, 1 Fe at 2.11 Å and 3 Bi (1 at 2.12 and 2 at 2.91 Å)", "O3": "2 Ti at 1.93 and 2.16 Å and 3 Bi (1 at 2.17 and 2 at 2.89 Å)", "O4": "1 Ti at 1.77 Å and 1 Bi at 2.29 Å (Ti–O–Bi 123°)", "O5": "2 Fe at 1.93 and 2.14 Å and 2 Bi at 2.28 Å", "O6": "2 Ti at 1.83 and 2.21 Å (165° apart) and 2 Bi at 2.63 and 2.66 Å", "O7": "2 Ti at 1.90 and 2.18 Å and 2 Bi at 2.26 and 2.96 Å"}, "shortest_distances_of_other_pairs_Å": {"Bi–Fe": 3.03, "Bi–Ti": 3.17, "Bi–Bi": 3.61, "Fe–Ti": 4.0}, "lowest_mixture_of_other_formulas": [{"formula": "Bi4Ti3O12", "space_group": "Aea2", "share_of_atoms": 0.867, "formation_energy_eV_per_atom": -2.321, "structure_is_from": "the Materials Project"}, {"formula": "Fe2O3", "space_group": "R-3c", "share_of_atoms": 0.086, "formation_energy_eV_per_atom": -1.703, "structure_is_from": "the Materials Project"}, {"formula": "Bi12TiO20", "space_group": "I23", "share_of_atoms": 0.036, "formation_energy_eV_per_atom": -1.561, "structure_is_from": "the Materials Project"}, {"formula": "Bi", "share_of_atoms": 0.011}], "energy_above_that_mixture_meV_per_atom": 49}, "notes_on_the_results": {"notes": ["DFT reaches this structure both by itself and after a learned potential has taken the relaxation's first steps. No distortion of lower symmetry was looked for, except any that an order of spins or orbitals brings, so the crystal may be unstable against one.", "Through its 7 O, Bi1 shares faces with 1 Fe and 1 Ti, edges with 2 Bi, 2 Fe and 2 Ti, and corners with 6 Bi. Through its 9 O, Bi2 shares faces with 4 Ti, edges with 5 Bi and 3 Ti, and corners with 2 Bi. Through its 5 O, Bi3 shares edges with 4 Bi, and corners with 4 Bi (Bi–O–Bi 115°) and 1 Ti. Through its 6 O, Fe shares faces with 2 Bi, edges with 4 Bi, and corners with 4 Fe (Fe–O–Fe 160°) and 2 Ti. Through its 6 O, Ti1 shares faces with 2 Bi, edges with 4 Bi, and corners with 1 Fe and 5 Ti (Ti–O–Ti 159 to 165°). Through its 6 O, Ti2 shares faces with 3 Bi, an edge with 1 Bi, and corners with 1 Bi and 5 Ti (Ti–O–Ti 158 to 159°).", "No other structure of this formula was found to lie lower.", "Occupations of the d shells' natural orbitals, out of 1 for each spin, with U = 2.5 eV on Fe and 1.4 eV on Ti: Fe, majority 1.00 × 2, 0.99 × 2, 0.98 and minority 0.97, 0.15, 0.11, 0.06, 0.04; Ti1, majority 0.28 × 2, 0.19, 0.18 × 2 and minority 0.28 × 2, 0.19, 0.18, 0.16; Ti2, 0.30, 0.26, 0.19 × 2, 0.15 in both spins.", "The electrons with a U may settle in several states, and this is the lowest that a search found in this cell."]}, "run_times": {"relaxation_and_ground_state": ["The learned potential PET-OMat, first guess at the structure, which DFT may not use (29 atoms): 13 s on 4 vCPUs (AMD EPYC).", "r²SCAN+U single point, 7 runs (29 atoms, 35 k-points): from 12 s (light settings) to 75 s (spin-polarised) on 4 vCPUs (AMD EPYC), summing to 4.2 min.", "r²SCAN+U single point, 15 runs (spin-polarised): from 18 s (29 atoms, 50 k-points, light settings) to 6.6 min (116 atoms, 30 k-points, light settings) on 16 vCPUs, summing to 18 min.", "r²SCAN+U search for the lowest filling of the orbitals, 2 runs (29 atoms, 15 k-points, spin-polarised, light settings): 3.8 to 4.7 min each on 4 vCPUs (AMD EPYC).", "r²SCAN+U search for the lowest filling of the orbitals (58 atoms, 9 k-points, spin-polarised, light settings): 57 s on 16 vCPUs (AMD EPYC).", "r²SCAN+U relaxation, 4 runs: from 39 s (29 atoms, 45 k-points, 11 steps) to 2.5 min (29 atoms, 121 k-points, spin-polarised, 11 steps) on 16 vCPUs (AMD EPYC), summing to 6.3 min.", "r²SCAN+U single point with band energies, 3 runs (58 atoms, spin-polarised): from 39 s (25 k-points, bands at 12 k-points) to 2.5 min (80 k-points, bands at 23 k-points) on 16 vCPUs (AMD EPYC), summing to 5.5 min.", "r²SCAN+U+SOC single point with band energies (58 atoms, 25 k-points, bands at 12 k-points): 2.5 min on 16 vCPUs (AMD EPYC).", "Together these used 9.8 vCPU-hours."]}}